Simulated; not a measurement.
{"molecule": "ZrH2F2", "what": "The cross section and rate for the ionisation of difluorodihydridozirconium by electrons, with its polarisability, in the gas", "formula": "H2F2Zr", "about": "Each species is calculated as one molecule in vacuum, in its lowest form found. Molecules are chosen to fill series, and some have never been made.", "series": ["The ions of MH2F2, in the gas", "The ions of ZrF2X2, in the gas", "The ions of ZrHₙF2, in the gas", "The ions of ZrH₄₋ₙFₙ, in the gas", "The ions of ZrH2Fₙ, in the gas"], "method": {"structure": "The lowest form found of the neutral, a singlet, from starts that the learned potential OrbMol-v2 proposed. It was relaxed in ωB97X-D3(BJ), in PySCF.", "cross_section": "The binary-encounter-Bethe (BEB) model of Kim and Rudd (Phys. Rev. A 50, 3954), a formula with no fitted constant, on the binding and kinetic energies of Hartree–Fock orbitals from PySCF 2.15.1. Those are in def2-TZVP. The level with the largest share (100%) of the orbital that ωB97X-D3(BJ)'s ion lacks is moved to ωB97M-V's vertical ionisation energy, as is any that lies above that, and the others keep Hartree–Fock's energies, which are often too deep. The rates depend strongly on those levels, so they're rougher than the peak. It's the total over all the ions that a collision gives, but leaves out excitation followed by autoionisation. Orbitals of like energies are listed together. Atoms beyond Ne have that basis uncontracted, and SBKJC core potentials, after Huo and Kim (Chem. Phys. Lett. 319, 576). Ionisation from those cores is left out.", "on_G₀W₀'s_levels": "The same sum, on ωB97X-D3(BJ)'s orbitals in that basis, with their binding energies from PySCF's G₀W₀ (density-fitted, by analytic continuation), and with no level moved. Each estimates a band of the photoelectron spectrum, without spin–orbit coupling, though beyond about 20 eV a real band often breaks up into satellites. Levels that DFT puts deeper than 40 eV only keep DFT's energies, and are marked so. A level's make-up is Löwdin's, in the free atoms' orbitals.", "dipole_and_polarisability": "ωB97M-V without its VV10 term, in PySCF, with all electrons in x2c-TZVPPall and diffuse functions. The polarisability is the electronic part alone, from the dipole in small static fields."}, "checks_against_measurements": ["On 1 measured peak cross section of a transition metal's compound, BEB on Hartree–Fock's levels is off by 0.30 Å² (2.0%), but that is too few to judge. BEB on G₀W₀'s levels is off by 9.7%.", "The rates, and the cross sections away from the peak, aren't checked.", "On 23 measured first photoelectron bands of transition metals' compounds (mostly closed shells), G₀W₀ is off by a mean of 0.25 eV (2.6%) and at most 0.7 eV, which passes the limit of 5% that was set beforehand. Their deeper levels aren't checked.", "On 16 measured polarisabilities (of hydrides, halides, three metallocenes and OsO4), ωB97M-V is off by a mean of 0.31 Å³ (3.6%), which passes the limit of 6% that was set beforehand, as do its trends. It had no case like this one, so this counts as unchecked."], "vertical_ionisation_energy_eV": {"ωB97M-V": 11.39, "PBE0-D3(BJ)": 11.13, "r²SCAN-D4": 10.95, "B2GP-PLYP-D3(BJ)": 11.27, "CCSD(T)": 11.35}, "Hartree–Fock_orbitals_[binding_eV,kinetic_eV,electrons]": [[12.1, 20.6, 2, "moved to the ionisation energy"], [12.5, 16.1, 2], [17.5, 81.8, 4], [17.8, 80.1, 4], [18.5, 80.9, 4], [39.9, 86.1, 2], [40.9, 84.9, 2], [43.1, 41.2, 2], [44.8, 63.4, 2], [45.8, 63.0, 2], [70.8, 27.8, 2], [715.3, 1013.4, 4]], "BEB_cross_section_Å²": {"12 eV": 0.0733, "15 eV": 0.712, "20 eV": 1.88, "30 eV": 3.92, "50 eV": 5.66, "70 eV": 6.28, "100 eV": 6.42, "200 eV": 5.53, "500 eV": 3.5, "1000 eV": 2.19}, "its_peak": {"eV": 92, "Å²": 6.43}, "BEB_rate_coefficient_for_Maxwellian_electrons_m³_per_s": {"kT = 2 eV": {"value": 9.2e-17, "with_the_methods'_highest_and_lowest_ionisation_energies": [9.2e-17, 1.1e-16]}, "kT = 3 eV": {"value": 9e-16, "with_the_methods'_highest_and_lowest_ionisation_energies": [9e-16, 1e-15]}, "kT = 5 eV": {"value": 6.7e-15, "with_the_methods'_highest_and_lowest_ionisation_energies": [6.7e-15, 7.3e-15]}, "kT = 10 eV": {"value": 3.9e-14, "with_the_methods'_highest_and_lowest_ionisation_energies": [3.9e-14, 4e-14]}}, "on_G₀W₀'s_levels": {"G₀W₀_levels_[binding_eV,kinetic_eV,electrons,make-up]": [[11.3, 22.3, 2, "63% H 1s, 29% Zr 4d"], [11.7, 16.8, 2, "62% H 1s, 20% Zr 5s"], [15.2, 85.9, 2, "98% F 2p"], [15.6, 80.6, 6, "91% F 2p"], [16.2, 80.8, 4, "86% F 2p"], [35.5, 101.6, 4, "76% F 2s"], [38.7, 41.1, 2, "98% Zr 4p"], [39.6, 46.9, 2, "84% Zr 4p"], [40.3, 49.4, 2, "77% Zr 4p", "DFT's"], [62.3, 27.9, 2, "97% Zr 4s", "DFT's"], [673.9, 1012.9, 4, "100% F 1s", "DFT's"]], "BEB_cross_section_Å²": {"12 eV": 0.108, "15 eV": 0.835, "20 eV": 2.44, "30 eV": 4.7, "50 eV": 6.64, "70 eV": 7.3, "100 eV": 7.41, "200 eV": 6.32, "500 eV": 3.97, "1000 eV": 2.48}, "its_peak": {"eV": 89, "Å²": 7.44}, "BEB_rate_coefficient_for_Maxwellian_electrons_m³_per_s": {"kT = 2 eV": 1.2e-16, "kT = 3 eV": 1.1e-15, "kT = 5 eV": 8.4e-15, "kT = 10 eV": 4.7e-14}, "agreement": "Its first level, at 11.34 eV, is within 1% of ωB97M-V's vertical ionisation energy. Its peak is 16% above that on Hartree–Fock's levels, and its rate at kT = 3 eV is 27% above theirs."}, "in_ωB97M-V": {"dipole_moment_D": 0.29, "mean_polarisability_Å³": 6.48}, "atoms_in_ωB97X-D3(BJ)_Å": "Zr 0.000 0.000 0.000; H 0.379 -1.724 -0.551; H -1.821 0.185 0.257; F 0.540 1.198 -1.358; F 0.870 0.309 1.649", "run_times": ["ωB97X-D3(BJ) relaxations of a neutral species, with its vibrations, and its single points in four functionals and with spin–orbit coupling, and its ions at that structure, its Hartree–Fock orbitals and its dipole in small fields, in PySCF (5 atoms): 180 s on 4 vCPUs (Intel Xeon).", "ωB97X-D3(BJ) single points of a neutral and its cation, with the neutral's Hartree–Fock orbitals and G0W0 levels, in PySCF (5 atoms): 27 s on 4 vCPUs (Intel Xeon)."]}